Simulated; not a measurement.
{"formula": "Rb2NaAlCl6", "space_group": "Fm-3m", "property": "effective masses", "method": {"name": "r²SCAN+rVV10 without spin–orbit coupling or phonons, as the bare bands' conductivity masses, averaged over each edge's carriers at 300 K", "program": "The DFT code and BoltzTraP2 26.3.1", "known_error": "In our tests against HSE06 with spin–orbit coupling, r²SCAN's mean masses were 8% off for the electrons of 12 semiconductors and 13% off for the holes of nine, which were mostly too light."}, "notes": ["The distance to the next band is the least at one k-point, among the states within 0.1 eV of the edge.", "Spin–orbit coupling splits a degenerate valence top, and in our tests on nine cubic crystals made the holes' density-of-states mass 1.8 times lighter.", "The remaining notes are on the crystal's structure and ground state.", "The gap of a halide in r²SCAN+rVV10 is typically 25 to 35% too narrow, by our tests."], "structure": {"cell": {"a": 10.018}, "sites": [["Rb", "8c", 0.25, 0.25, 0.25], ["Na", "4a", 0, 0, 0], ["Al", "4b", 0.5, 0.5, 0.5], ["Cl", "24e", 0.2679, 0, 0]], "relaxed_in": "r²SCAN+rVV10", "starting_structure": "a calculated one from the Materials Project"}, "values": {"electron_mass_mₑ": 0.47, "electron_density_of_states_mass_mₑ": 0.46, "effective_density_of_conduction_states_at_300_K_per_cm3": 7.8e+18, "conduction_bottom_at": "Γ", "distance_to_the_next_conduction_band_eV": 1.29, "hole_mass_mₑ": 2.1, "hole_density_of_states_mass_mₑ": 7.8, "effective_density_of_valence_states_at_300_K_per_cm3": 5.5e+20, "valence_top_at": "Γ", "distance_to_the_next_valence_band_eV": 0.0}, "ground_state": {"method": "r²SCAN+rVV10", "program": "dft", "energy_above_hull_meV_per_atom": 0, "magnetic_order": "none"}, "notes_on_the_results": {"notes": ["Three bands meet at the valence top, to within 5 meV."]}, "run_times": {"this_property": ["r²SCAN+rVV10 single point with band energies, 2 runs (10 atoms, 4×4×4 k-mesh): 5 s (bands at 5 k-points) and 6 s (bands at 16 k-points) on 4 vCPUs (AMD EPYC).", "r²SCAN+rVV10 single point with band energies, 4 runs (10 atoms, 4×4×4 k-mesh): from 5 s (bands at 139 k-points) to 11 s (bands at 320 k-points) on 16 vCPUs (AMD EPYC), summing to 34 s.", "BoltzTraP2, band interpolation and Boltzmann transport (10 atoms, 7 bands, 216 irreducible k-points): 12 s on 4 vCPUs (AMD EPYC).", "Together these used 11 vCPU-minutes."]}}